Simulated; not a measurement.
{"formula": "TiVP", "space_group": "Pnma", "property": "optical response and colour of a metal", "method": {"name": "r²SCAN", "program": "dft", "known_error": "In our tests on 21 metals, its reflectance near 633 nm missed the measured one by 4 percentage points in the median, but by 19 to 28 in copper, TiN and AuAl₂, and in an earlier test by 38 in VN."}, "notes": ["The spectrum is that of independent particles, without local fields or spin–orbit coupling. The free electrons' damping isn't calculated, but taken as 0.1 eV. The transitions between bands are smeared by 0.1 eV, and their lifetimes, which would smooth peaks and dips, are left out.", "A reflectance is a flat surface's at normal incidence, and the colour is that of its mirror reflection in daylight. They and ε are means over polarisations. The film is free-standing and has that mean ε, and the sunlight is AM1.5G. The sphere is far smaller than the wavelength, and a value for a range is a mean over photon energy.", "The lowest plasmon is taken as the first energy at which ε₁ rises through zero with an ε₂ under 2, or under 5 if that zero is sharp. The strongest peak of energy loss can lie far higher. Over 8 eV ε₁ often grazes zero, so the plasmon can be many eV wide, and another zero could have counted. Its energy hasn't been tested against measurement."], "structure": {"cell": {"a": 6.332, "b": 3.34, "c": 7.632}, "sites": [["Ti", "4c", 0.0439, 0.25, 0.1677], ["V", "4c", 0.1329, 0.25, 0.5591], ["P", "4c", 0.2534, 0.25, 0.8601]], "relaxed_in": "r²SCAN", "starting_structure": "a calculated one from the Materials Project"}, "values": {"unscreened_plasma_energy_of_free_electrons_eV": 2.83, "least_unscreened_plasma_energy_over_polarisations_eV": 2.59, "polarisation_of_plasmon_and_onset": "along c", "lowest_plasmon_eV": 20.62, "interband_onset_eV": null, "reflectance_percent": {"450 nm": 51, "550 nm": 54, "633 nm": 57, "650 nm": 57}, "permittivity_at_633_nm": {"ε1": 0.61, "ε2": 25}, "interband_ε2": {"0.5 eV": 74, "0.75 eV": 51, "1 eV": 37, "1.25 eV": 32, "1.5 eV": 29, "2 eV": 24, "3 eV": 17, "5 eV": 8.5}, "colour_CIELAB": {"L*": 79, "a*": 1, "b*": 3, "C*": 3}, "sunlight_absorbed_by_an_opaque_piece_percent": 42, "daylight_through_a_10_nm_film_percent": 21, "width_of_hyperbolic_range_eV": 0.0, "absorption_of_a_small_sphere_in_water_um2_per_um3": {"400 to 700 nm": 13, "700 to 1350 nm": 4.5}, "mean_interband_ε2_from_800_to_2500_nm": 42}, "ground_state": {"method": "r²SCAN", "program": "dft", "energy_above_hull_meV_per_atom": 0, "magnetic_order": "none"}, "notes_on_the_results": {"notes": ["The free electrons' plasma energy is 2.83 eV (2.9 along a, 2.6 along b and 3.0 along c). The plasmon is given for light polarised along c, where the crystal conducts best. That polarisation's ε₁ first rises through zero at 1.26 eV, but with an ε₂ of 30 that is too damped to count as a plasmon. The lowest zero that is sharp, or has little loss, is the plasmon at 20.62 eV.", "Up to 8 eV, the mean ε₂ of the transitions between bands has a local peak of 12 at 5.9 eV. For light polarised along c, the ε₂ of the transitions between bands is already over 1 at 0.3 eV, the lowest energy that is looked at, so no onset is given. A clear window, in which it stays under 1 just above the plasmon, is looked for only where the plasmon lies under 5 eV.", "At 633 nm, depending on the polarisation, it reflects 55% along a, 57% along b and 58% along c, a contrast of 3 points.", "The absorption of a small sphere of it in water has no strong, clear peak between 0.5 and 5 eV, but rises to 43 μm² per μm³ by 5 eV. The sphere's plasmon needs ε₁ near −3.5 and a small ε₂.", "From 0.61 eV to 1.60 eV, ε₁ is negative for one polarisation and positive for another, and that is the widest of several such stretches. But to count as hyperbolic it has to be larger in size than ε₂ in both, and no such range is 0.05 eV wide. Within that stretch it comes nearest at 0.92 eV, where ε is −14 + 43i along a, 11 + 35i along b and −2.8 + 47i along c."]}, "run_times": {"this_property": ["r²SCAN single point with independent-particle optics (12 atoms, 360 k-points, 180-point k-mesh for the optics, 153 bands, k·p interpolation between the k-points): 93 s on 4 vCPUs (AMD EPYC)."]}}